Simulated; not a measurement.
{"material": "A stack of MoS₂, WS₂ and WS₂, from the bottom, stacked as AbA BcB CaC", "series": ["A stack of MoS₂, WS₂ and WS₂, from the bottom: the stacking changes"], "method": "Plane-wave PAW DFT in VASP, with static nuclei and a dipole correction, for a free-standing stack. It's relaxed in r²SCAN+rVV10 at 380 eV and 12×12 k-points, and again in each of rev-vdW-DF2, optB86b-vdW and LDA, on that method's own lattice. The layers are strained to one lattice, at which their tensions cancel, so there is no moiré. HSE06-D3(BJ) gives single points on the r²SCAN+rVV10 structures, at 350 eV and 9×9 k-points. Levels are generalised Kohn–Sham ones, on the mesh and the lines of symmetry, or for HSE06 on its mesh and at the main method's edges and valleys. Spin–orbit coupling is left out unless it's named, and starts with spin were tried in r²SCAN+rVV10. Each layer's type of structure is assumed, and it may never have been made in that form. The stacking is chosen, and keeps its threefold symmetry. It needn't be the lowest. The FFT grids are set by hand, so that compared runs share them, and VASP warns wherever one is under its accurate size.", "definitions": "A stacking's letters are its planes' sites from the bottom, with capitals for the anions and a space between layers. Two layers are parallel if the sites run the same way from the first plane of each to its second. The binding energy is against the layers alone on the same lattice, per area of one interface, and a spacing is between the facing planes of atoms. The potential's step is the electrostatic potential in the vacuum above less that below, and so is positive where the dipole points up. An electron's vacuum level is that much higher below than above. The polarisation is the dipole per area, which is ε₀ times the step. The moved electrons are those that cross the middle of a gap as the layers are put together.", "known_errors": ["Against measurements, r²SCAN+rVV10's mean absolute error, as a share of their mean, is 16% for the steps of BN's and four dichalcogenides' parallel stacks of 2 to 6 layers (chiefly Wang et al., arXiv:2108.07659, and Cao et al., arXiv:2407.20303; 14 values, mostly too low; 18% in changes between like cases, with 13 of 16 the right way; mark met); 0.3% for hexagonal layers' lattice constants, against their bulk crystals' (11 values, mostly too high; 2.2% in changes between like cases, with 53 of 53 the right way; mark met); 1.6% for the distances between layers' middles, against their bulk crystals' (13 values, mostly too high; 3.4% in changes between like cases, with 67 of 67 the right way; mark met). The marks are our own, and were set beforehand.", "r²SCAN+rVV10's steps are 10% off measured ones in bilayers and 20% in thicker stacks, for BN and dichalcogenides. It puts MoS₂'s above those of WS₂, MoSe₂ and WSe₂, where the one study of all four puts it lowest.", "The LDA has no long-range dispersion. Its binding energies in an early sample of bilayers differ from r²SCAN+rVV10's by 34% (144 cases, mostly below, and 50% at worst).", "Band edges and gaps weren't checked against measurements. These methods' gaps, HSE06's included, are usually under a free layer's quasiparticle gap."], "layers": [{"layer": "MoS₂", "structure": "trigonal prismatic (H)", "r²SCAN+rVV10": {"own_lattice_constant_A": 3.171, "strain_percent": 0.05, "size_of_its_own_step_V": 0.0}}, {"layer": "WS₂", "structure": "trigonal prismatic (H)", "r²SCAN+rVV10": {"own_lattice_constant_A": 3.173, "strain_percent": -0.02, "size_of_its_own_step_V": 0.0}}], "each_layer_against_the_one_below": ["parallel", "parallel"], "lattice_constant_A": {"r²SCAN+rVV10": 3.173, "rev-vdW-DF2": 3.168, "optB86b-vdW": 3.166, "LDA": 3.127}, "binding_energy_meV_per_A2": {"r²SCAN+rVV10": 21.93, "LDA": 12.18}, "spacings_from_the_bottom_A": {"r²SCAN+rVV10": [3.119, 3.131], "rev-vdW-DF2": [3.036, 3.049], "optB86b-vdW": [3.056, 3.07], "LDA": [2.918, 2.939]}, "potential's_step_mV": {"r²SCAN+rVV10": -76.2, "rev-vdW-DF2": -86.6, "optB86b-vdW": -79.6, "LDA": -118.5, "HSE06-D3(BJ)": -73.5}, "methods_agree_on_its_sign": "yes", "polarisation_pC_per_m": {"r²SCAN+rVV10": -0.675, "rev-vdW-DF2": -0.767, "optB86b-vdW": -0.705, "LDA": -1.049, "HSE06-D3(BJ)": -0.651}, "electrons_moved_up_across_each_gap_1e12_per_cm2": {"r²SCAN+rVV10": [0.67, 1.7]}, "gap_eV": {"r²SCAN+rVV10": 0.999, "rev-vdW-DF2": 0.979, "rev-vdW-DF2 with spin–orbit coupling": 0.968, "optB86b-vdW": 1.01, "LDA": 0.97, "HSE06": 1.375}, "valence_and_conduction_edges_against_the_vacuum_above_eV": {"r²SCAN+rVV10": [-5.465, -4.467], "rev-vdW-DF2": [-5.498, -4.518], "rev-vdW-DF2 with spin–orbit coupling": [-5.491, -4.523], "optB86b-vdW": [-5.467, -4.457], "LDA": [-5.435, -4.465], "HSE06": [-5.672, -4.297]}, "their_places": {"r²SCAN+rVV10": ["Γ, with 11%, 58% and 31% on the layers from the bottom", "K, with 100%, 0% and 0% on the layers from the bottom"], "rev-vdW-DF2 with spin–orbit coupling": ["Γ, with 11%, 58% and 30% on the layers from the bottom", "K, with 100%, 0% and 0% on the layers from the bottom"], "HSE06": ["Γ, with 10%, 58% and 31% on the layers from the bottom", "K, with 100%, 0% and 0% on the layers from the bottom"]}, "r²SCAN+rVV10_structure": {"cell_A": [[2.7476, -1.5863, 0.0], [2.7476, 1.5863, 0.0], [0.0, 0.0, 30.0]], "fractional_positions": {"S": "0.0000 0.0000 0.2396; 0.0000 0.0000 0.3435; 0.3333 0.3333 0.4475; 0.3333 0.3333 0.5518; 0.6667 0.6667 0.6562; 0.6667 0.6667 0.7605", "Mo": "0.3333 0.3333 0.2916", "W": "0.6667 0.6667 0.4996; 0.0000 0.0000 0.7083"}}, "run_times": ["r²SCAN+rVV10 relaxation in VASP, 8 runs (3 atoms): 62 to 117 s each on 8 vCPUs (AMD EPYC, Intel Xeon).", "r²SCAN+rVV10 relaxation in VASP, 5 runs (3 to 9 atoms): 91 to 394 s each on 16 vCPUs (AMD EPYC, Intel Xeon).", "r²SCAN+rVV10 single point and bands in VASP (9 atoms): 300 s on 16 vCPUs (Intel Xeon).", "rev-vdW-DF2 relaxation in VASP, 11 runs (3 to 9 atoms): 29 to 250 s each on 8 vCPUs (AMD EPYC, Intel Xeon).", "rev-vdW-DF2 single point and bands in VASP (9 atoms): 197 s on 16 vCPUs (Intel Xeon).", "rev-vdW-DF2 single point and bands with spin–orbit coupling in VASP (9 atoms): 863 s on 32 vCPUs (AMD EPYC).", "optB86b-vdW relaxation in VASP, 11 runs (3 to 9 atoms): 37 to 188 s each on 8 vCPUs (AMD EPYC, Intel Xeon).", "optB86b-vdW single point and bands in VASP (9 atoms): 137 s on 16 vCPUs (AMD EPYC).", "LDA relaxation in VASP, 11 runs (3 to 9 atoms): 23 to 270 s each on 8 vCPUs (AMD EPYC).", "LDA single point and bands in VASP (9 atoms): 184 s on 16 vCPUs (AMD EPYC).", "r²SCAN+rVV10 single points with spin in VASP (9 atoms): 791 s on 16 vCPUs (AMD EPYC).", "r²SCAN+rVV10 single points of the layers, together and alone, in VASP (9 atoms): 334 s on 16 vCPUs (Intel Xeon).", "HSE06-D3(BJ) single point in VASP (9 atoms): 3,590 s on 32 vCPUs (AMD EPYC)."]}